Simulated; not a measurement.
{"formula": "Cu2ScInO4", "space_group": "P-3m1", "property": "point defect", "of": {"defect": "Zr on Sc's site"}, "method": {"name": "DD-RSH-CAM supercell at one k-point, with the atoms held where r²SCAN left them after a search in PBEsol, and corrected for its size", "program": "VASP 6.6.1, with our DFT code for the band gap and the permittivities, and pydefect 0.10.1 for the correction", "known_error": "Seventeen donors' levels were 0.19 eV from measured ones on average, but the six deeper than 0.1 eV were 0.4 off and the worst 1.7."}, "notes": ["Charges from +1 to −1 were calculated, in a supercell of 72 atoms whose images lie 9.8 Å apart. There, at one mean-value k-point, away from Γ, VASP relaxed nine defect structures with PBEsol, and then, with r²SCAN, the best at each charge that the defect held. A relaxation stops, often at its first step in the second functional, once it is predicted to gain under 4 meV more in the first or 8 meV in the second, and that gain is counted. One that runs out of steps may have up to 50 meV left. The size correction (after Kumagai and Oba) uses a static permittivity of 7.3 to 12.2 by axis.", "VASP then ran DD-RSH-CAM on two of the defect's structures and on the perfect cell, with the atoms held. Those are the states that were stable in r²SCAN or might become so, with any other spin that lay lowest in PBEsol but that neither of the two could hold, and the hybrid hasn't tested any other charge. The valence-band top is the perfect cell's highest level, moved by r²SCAN's step from its k-point to the true top, and the gap of 2.9 eV is DD-RSH-CAM's by our DFT code. DD-RSH-CAM's share of exact exchange falls from 100% at short range to 19% at long range, which is the inverse of the crystal's electronic permittivity, and is half way between at 0.4 Å. In our tests DD-RSH-CAM gives Cu₂O its measured gap, but makes those of CuCl, CuBr and CuI 0.5 to 0.8 eV too wide.", "Only the nearest neighbours are listed, so longer bonds may be left out.", "A shallow level's depth isn't the hybrid's own, since the model takes its mass and permittivity from the study in r²SCAN.", "The remaining notes are on the crystal's structure and ground state.", "r²SCAN binds monovalent Cu in oxides too weakly against divalent Cu and the metal, by about 0.1 eV for each Cu atom in our test against measurement. So it makes Cu₂O unstable against CuO and Cu, though the real one is stable.", "r²SCAN puts Cu's and Ag's filled d levels too high, so such a compound's gap is typically 0.8 to 1.5 eV too narrow, and can close."], "caution": "Some of these results are doubtful; see the notes after them.", "values": {"host_band_gap_eV": 2.89, "stable_charges": [1, 0], "further_charges_may_be_stable": true, "transition_levels": [{"charges": "+1/0", "above_valence_band_eV": 2.82, "below_conduction_band_eV": 0.07, "kind": "shallow donor"}]}, "structure": {"cell": {"a": 3.26, "c": 11.46}, "sites": [["Cu", "2d", "1/3", "2/3", 0.2455], ["Sc", "1a", 0, 0, 0], ["In", "1b", 0, 0, 0.5], ["O", "2d", "1/3", "2/3", 0.0871], ["O", "2d", "1/3", "2/3", 0.4056]], "relaxed_in": "r²SCAN", "starting_structure": "a calculated one from the Open Quantum Materials Database"}, "ground_state": {"method": "r²SCAN", "program": "our DFT code", "energy_above_hull_meV_per_atom": 19, "magnetic_order": "none"}, "notes_on_the_results": {"notes": ["As the Fermi level rises through the gap, the defect's charge goes from +1 to 0. (+1/0) is shallow: no deeper state of its electron was found, and a hydrogen-like model with a calculated band mass of 0.52 free-electron masses binds it by roughly 0.067 eV. No negative state was found to be stable in the gap.", "Counting from the valence-band top, the study from r²SCAN's energies, in HSE06's gap of 2.1 eV, has (+1/0) shallow, about 0.067 eV from the conduction-band bottom by a hydrogen-like model.", "At a charge of +1, it has 6 O at 2.12 Å, where Sc had 6 O at 2.13 Å.", "In DD-RSH-CAM some of the charge is in a band at a charge of 0, so that state is left out.", "Where Zr has a partly filled d or f shell, its levels are less sure, since its structures and spins come from semilocal functionals, and a hybrid too can misplace such a shell. At a charge of −1 the extra electrons spread widely from each of the search's usual starting structures that settled in PBEsol, whose conduction band lies too low. So three distorted starting structures were relaxed again at a k-point where that band lies 0.82 eV higher. None gave a settled structure with those electrons localised in the gap. A DX centre isn't ruled out.", "These further numbers aren't settled. A state at a charge of 0 isn't counted, since some of the charge is in a band. If it is counted, then by DD-RSH-CAM's own states, at +1 and 0, (+1/0) lies 0.04 eV inside the conduction band. The energy of so spread an electron depends on the cell. At its one k-point, the perfect crystal's lowest empty level lies 0.51 eV above the conduction-band bottom, and the electron gains up to 0.35 eV by exchange with itself."]}, "run_times": {"this_property": ["Our DFT code, r²SCAN DFPT permittivity and Born charges with their ground state (8 atoms, 192 k-points, further k-points of its own for the field's response): 17 s on 16 vCPUs (AMD EPYC).", "Our DFT code, RPA@r²SCAN dielectric matrix at one q-point with its ground state (8 atoms, 9 k-points, 947 empty bands, 150 eV screening cutoff): 8 s on 16 vCPUs (Intel Xeon).", "Our DFT code, DD-RSH-CAM single point (8 atoms, 192 k-points): 39 s on 16 vCPUs (Intel Xeon).", "Our DFT code, DD-RSH-CAM's screened stand-in single point with band energies (8 atoms, 192 k-points, bands at 4 k-points): 72 s on 16 vCPUs (Intel Xeon).", "Our DFT code, r²SCAN single point (8 atoms, 98 k-points): 5 s on 4 vCPUs (Intel Xeon).", "Our DFT code, HSE06 single point with band energies (8 atoms, 192 k-points, bands at 4 k-points): 53 s on 16 vCPUs (Intel Xeon).", "Our DFT code, r²SCAN single point with band energies (8 atoms, 225 k-points, bands at 4 k-points): 4 s on 4 vCPUs (Intel Xeon).", "Our DFT code, r²SCAN DFPT Γ-point phonons, permittivity and Born charges with their ground state (8 atoms, 192 k-points, further k-points of its own for the field's response): 23 s on 16 vCPUs (AMD EPYC).", "pydefect, finite-size charge corrections, 9 runs: 2 to 3 s each on 4 vCPUs, summing to 19 s.", "Its runs, timed or not, include those on the perfect crystal, and the semilocal search for the defect's structures."]}}